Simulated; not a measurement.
{"step": "Ti(N(CH3)2)Cl* → Ti(N(CH3)2)* + Cl*", "face": "γ-TiAl(110)", "about": "Part of a network of reactions for the thermal atomic layer deposition of TiAl on itself. The slab was cut from the crystal at rev-vdW-DF2's lattice (a = 2.808, c = 4.064 Å), and is 8.4 Å thick, with its lowest 57% of atoms held and Al outermost. Its indices are those of the usual four-atom cell, whose a is √2 times that one. In rev-vdW-DF2 it had the lowest surface energy, by only 1 to 3%, of 8 endings of 5 low-index faces that aren't polar, each in its smallest cell, at chemical potentials midway between those of the film's equilibria with its two neighbouring solids. In rev-vdW-DF2's tests of this slab with Cl, CO and an adatom, a finer k-mesh than the energies' moved an energy of adsorption by up to 0.02 eV (1.3%), a wider cell (where the site was the same) by 0.02 eV (1.4%), and more held layers by 0.09 eV (6.0%), where the percentages are of those energies' mean size. The film is taken to be this form of the crystal, though it may grow in another, or be amorphous. The clean slab has no moment in rev-vdW-DF2, but r²SCAN+rVV10 has a magnetic state that is 5 meV an atom lower, which isn't used.", "method": "Plane-wave PAW DFT in our DFT code. rev-vdW-DF2 made the structures and vibrations, from starts that learned potentials proposed, and r²SCAN+rVV10, optB88-vdW and RPBE are single points on those structures. optB88-vdW is close kin to rev-vdW-DF2, so their agreement shows little, and RPBE has no dispersion, so it binds large fragments too weakly. A star marks what is adsorbed. Each fragment is alone in its cell on a clean face, where a film that grows is crowded and rough. Energies are electronic, with no zero-point energy unless they say so. The slab is Al48Ti36, with its lowest 48 atoms held, in a cell of 1.37 nm² by 25 Å, with a dipole correction. Its k-mesh is 2×2 shifted for structures and 3×3 for energies, which are extrapolated from a Gaussian smearing of 0.2 eV. Each energy had a search for lower electronic states. rev-vdW-DF2's also tested for a magnet, and the other methods have spin only where it found one. Wavenumbers are with the slab held still, so by the reduced mass the stretch of a bond to one of its atoms is too low, by up to about half where that atom is much the lighter. Reactants and products are each at their lowest found, and apart, from runs that aren't among those timed here. Atoms count as bonded within 1.22 times the sum of their covalent radii plus 0.1 Å, and hollows of different stacking aren't told apart.", "search": "The learned potential PET-MAD began 18 scans and 40 guesses with the bonds half made, and refined the lowest, which it also tried at 24 other places. Another learned potential climbed from 32 copies of the lowest tops. DFT tried 5 of the lowest paths, and a lower one may exist. Moves between sites and conformers are taken to be faster than the step. One calculator jumped between all these structures, which is the likely cause of any warning on its trajectory's energy.", "known_errors": ["Against 15 barriers of small molecules on Ru, Rh, Ir and NiAl, derived from measurements (three are those of functionals that match molecular beams, one of them RPBE), the mean absolute error was 0.41 eV (46% of the mean size) in rev-vdW-DF2, 0.50 (55%) in r²SCAN+rVV10, 0.35 (39%) in optB88-vdW and 0.16 (18%) in RPBE. On average rev-vdW-DF2 put the 7 from the gas 0.56 eV (77%) too low, the 5 splittings on the surface 0.29 eV (31%) too low and the 3 recombinations 0.28 eV (22%) too high. In rev-vdW-DF2, 29 differences between them of over 0.2 eV (0.87 on average) were 58% off, and 86% had the right sign. So rev-vdW-DF2 missed our pass mark (0.2 eV and 25%, with differences under 50% off and 85% right in sign). RPBE met it. Trends between faces are barely tested. No measured case had a halogen, a precursor or a large ligand, or was on Mo or a silicide.", "In all 26 whole reactions that were checked against tabulated enthalpies (of metal halides, carbonyls and RuO₄), all four methods put the way from the gaseous precursor to the film too far uphill, by a mean 1.6 to 1.9 eV a molecule (47% to 57% of the mean size). Their spread doesn't show this error, and how it's shared among the steps is unknown.", "A random 162 steps were searched again on PET-MAD alone, about three times as hard and from another seed. In rev-vdW-DF2 its top was over 0.1 eV lower (about 14% of a typical barrier) in 24, and that much higher in 11. Only 10 of the lower ones were converged saddles that lead to the products, and those were at most 0.5 eV lower.", "As a test of the program alone, VASP made r²SCAN+rVV10 single points on the same structures for 1099 steps of smaller fragments without spin. Its barriers differed from our DFT code's by a mean 0.004 eV (0.6% of their mean size), and by at most 0.03."], "outcome": "The top is a saddle that was converged on DFT's forces, with a negative curvature along its mode. DFT relaxations from its two sides gave the structures before and after it. Those could stop at 0.05 eV/Å, so either may be a shelf and no true minimum.", "top_above_the_reactants_eV": {"rev-vdW-DF2": 0.98, "r²SCAN+rVV10": 1.1, "optB88-vdW": 0.98, "RPBE": 0.99, "range": "0.12 eV, 12% of their mean size (0.12 eV without RPBE)"}, "reaction_energy_eV": {"rev-vdW-DF2": 0.97, "r²SCAN+rVV10": 1.08, "optB88-vdW": 0.99, "RPBE": 1.0, "range": "0.11 eV, 11% of their mean size (0.11 eV without RPBE)", "signs": "agree"}, "rates": {"about": "By transition-state theory, at kT/h over the highest in free energy of the top and the two sides, with no tunnelling, diffusion or count of equivalent paths. Where two fragments meet, a constant is per site, and is to be multiplied by both coverages. The adsorbate's atoms vibrate harmonically on a rigid slab, with imaginary modes and those under 50 cm⁻¹ raised to that, which understates the entropy of what is loosely bound.", "°C": [200, 300, 400], "forward": {"rev-vdW-DF2_zero_point_change_to_the_top_eV": -0.02, "rev-vdW-DF2_prefactor_over_the_top_at_300_°C_per_s": "1.4e+12", "log10_rate_constant_per_s": {"rev-vdW-DF2": [1.9, 3.7, 5.0], "r²SCAN+rVV10": [0.6, 2.6, 4.0], "optB88-vdW": [1.9, 3.7, 5.0], "RPBE": [1.8, 3.6, 4.9], "range": [1.3, 1.1, 1.0], "range_without_RPBE": [1.3, 1.1, 1.0]}}, "backward": {"rev-vdW-DF2_zero_point_change_to_the_top_eV": -0.01, "rev-vdW-DF2_prefactor_over_the_top_at_300_°C_per_s": "3.1e+12", "log10_rate_constant_per_s": {"rev-vdW-DF2": [12.4, 12.5, 12.5], "r²SCAN+rVV10": [12.3, 12.4, 12.4], "optB88-vdW": [12.7, 12.7, 12.6], "RPBE": [12.6, 12.6, 12.6], "range": [0.4, 0.3, 0.2], "range_without_RPBE": [0.4, 0.3, 0.2]}}}, "in_rev-vdW-DF2": {"apart": {"Ti(N(CH3)2)Cl*": "Ti to 4 Al and 1 Ti; N to 1 Al; Cl to 1 Al", "Ti(N(CH3)2)*": "Ti to 4 Al and 1 Ti; N to 1 Al", "Cl*": "Cl to 2 Al"}, "along_the_path": {"before": {"eV_against_the_top_on_the_structures_mesh": -0.98, "parting_Ti1–Cl11_Å": 2.33, "bonded": "Ti to 4 Al and 1 Ti; N to 1 Al; Cl to 1 Al"}, "top": {"eV_against_the_top_on_the_structures_mesh": 0.0, "parting_Ti1–Cl11_Å": 3.86, "bonded": "Ti to 4 Al and 1 Ti; N to 1 Al; Cl to 2 Al"}, "after": {"eV_against_the_top_on_the_structures_mesh": -0.06, "parting_Ti1–Cl11_Å": 4.87, "bonded": "Ti to 4 Al and 1 Ti; N to 1 Al; Cl to 1 Al"}}, "at_the_top": {"bonds_to_the_slab_Å": {"Ti1–Ti(s)": [2.5], "Ti1–Al(s)": [2.71, 2.76, 2.82, 2.83], "N6–Al(s)": [2.01], "Cl11–Al(s)": [2.31, 2.83]}, "own_bonds_Å": {"Ti1–N6": 2.09, "C2–N6": 1.47, "Ti1–C7": 2.59, "N6–C7": 1.47}, "bader_charge_e": -0.81, "bader_charges_e": {"Ti1": 0.79, "C2": 0.32, "N6": -1.36, "C7": 0.26, "Cl11": -0.85}, "work_function_eV": {"clean": 4.29, "with_it": 3.95}, "d_band_centre_of_the_bonded_atoms_when_clean_eV": 1.13, "moment_of_the_cell_μB": 0.47, "largest_move_of_a_slab_atom_Å": 0.22, "wavenumbers_cm-1": "33i 53 89 96 116 158 185 201 201 217 219 237 278 351 476 874 1037 1064 1110 1121 1199 1370 1395 1416 1424 1446 1479 2680 2887 2894 2946 2964 2997", "structure_Å": "Ti1 0.00 0.00 1.13; C2 -2.73 0.43 2.90; H3 -3.37 1.26 3.25; H4 -3.35 -0.26 2.32; H5 -2.34 -0.11 3.78; N6 -1.63 0.93 2.06; C7 -0.75 1.85 2.79; H8 0.27 1.89 2.32; H9 -1.08 2.90 2.74; H10 -0.63 1.54 3.84; Cl11 -1.86 -3.21 2.18; Ti(s) -0.09 -0.05 -1.36; Al(s) -2.08 -1.48 -0.05; Al(s) 2.16 -1.45 0.03; Al(s) -2.13 1.38 0.17; Al(s) 2.17 1.31 0.03; Al(s) -2.00 -4.27 0.14"}}, "doubts": ["Some of these results are doubtful; see the notes after them."], "notes_on_the_results": {"doubts": ["Ti(N(CH3)2)Cl* has a moment, but r²SCAN+rVV10 would make the whole slab a magnet. So that method ran without spin, and its energy includes rev-vdW-DF2's change with spin, of -0.02 eV.", "Ti(N(CH3)2)Cl* has a moment in RPBE that differs from rev-vdW-DF2's by over 2 μB, so that energy may include the slab's own magnetism.", "Ti(N(CH3)2)* has a moment, but r²SCAN+rVV10 would make the whole slab a magnet. So that method ran without spin, and its energy includes rev-vdW-DF2's change with spin, of -0.01 eV.", "The top has a moment, but r²SCAN+rVV10 would make the whole slab a magnet. So that method ran without spin, and its energy includes rev-vdW-DF2's change with spin, of -0.02 eV.", "The top has a moment in RPBE that differs from rev-vdW-DF2's by over 2 μB, so that energy may include the slab's own magnetism."]}, "run_times": ["a search for a fragment's poses with the learned potential PET-MAD (95 atoms): 701 s on 16 vCPUs (AMD EPYC).", "a search for a step's saddles with the learned potential PET-MAD (95 atoms): 1,377 s on 16 vCPUs (AMD EPYC).", "rev-vdW-DF2 search for a saddle and its ends in our DFT code, with the learned potential PET-MAD choosing the steps, 2 runs (95 atoms): 775 to 2,571 s each on 16 vCPUs (AMD EPYC).", "rev-vdW-DF2 relaxation of a slab in our DFT code (84 atoms): 24 s on 16 vCPUs (AMD EPYC).", "rev-vdW-DF2 single point on a slab in our DFT code, with a search for lower electronic states, 4 runs (84 to 95 atoms): 22 to 598 s each on 16 vCPUs (AMD EPYC).", "r²SCAN+rVV10 single point on a slab in our DFT code, with a search for lower electronic states, 2 runs (84 to 95 atoms): 85 to 318 s each on 16 vCPUs (AMD EPYC, Intel Xeon).", "optB88-vdW single point on a slab in our DFT code, with a search for lower electronic states, 2 runs (84 to 95 atoms): 35 to 288 s each on 16 vCPUs (AMD EPYC).", "RPBE single point on a slab in our DFT code, with a search for lower electronic states, 2 runs (84 to 95 atoms): 26 to 1,096 s each on 16 vCPUs (AMD EPYC, Intel Xeon).", "searches for saddles and their ends with a learned potential, and not DFT (95 atoms): 25 s on one shared H100.", "rev-vdW-DF2 force constants of an adsorbate by finite differences in our DFT code, 2 runs (95 atoms): 735 to 1,309 s each on 16 vCPUs (AMD EPYC)."]}